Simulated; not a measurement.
{"formula": "Si2.611Te0.389N4", "space_group": "P6_3/m", "property": "random alloy", "of": {"alloy": "(Si1-xTex)3N4", "x": 0.13}, "method": {"name": "r²SCAN on a special quasirandom cell of 126 atoms, at 0 K and without the entropy of mixing; the gap is HSE06's without spin–orbit coupling, self-consistent on one k-point, plus what a dense mesh adds in the end members, and with degenerate band edges averaged", "program": "The DFT code, and icet 4.0 for the arrangement", "known_error": "In our tests on 150 semiconductors to which it gave 1 to 4 eV, HSE06 missed the measured gap by 0.3 eV on average, and was up to about 1 eV too narrow in ionic ones."}, "notes": ["The distances are means over each shared site's 4 nearest atoms in the structure that is given, and leave out any bond that the cell has formed since.", "The formation energy is relative to diamond Si, trigonal Te and N₂ molecules."], "caution": "Some of these results are doubtful; see the notes after them.", "structure": {"cell": {"a": 7.706, "c": 2.997}, "sites": [[{"Si": 0.87, "Te": 0.13}, "6h", 0.1677, 0.4031, 0.25], ["N", "2c", "1/3", "2/3", 0.25], ["N", "6h", 0.3294, 0.3038, 0.25]], "relaxed_in": "r²SCAN", "starting_structure": "one between the relaxed Si3N4 and N4Te3, both begun in the structure of Si3N4, which is a measured one from the Crystallography Open Database"}, "values": {"band_gap_eV": 2.21, "band_gap_with_spin_orbit_eV": 2.19, "gap_type": null, "bowing_at_this_x_eV": null, "end_members_gaps_in_this_structure_eV": {"Si3N4": 5.77}, "mixing_energy_meV_per_atom": 132.3, "interaction_parameter_eV_per_shared_site": 2.735, "formation_energy_eV_per_atom": -0.841, "density_g_per_cm3": 3.86, "volume_Å3_per_atom": 10.99, "volume_above_vegards_law_percent": -1.5, "mean_lengths_of_the_given_structures_bonds_Å": {"Si–N": 1.75, "Te–N": 2.13}}, "ground_state": {"method": "r²SCAN", "program": "dft", "energy_above_hull_meV_per_atom": 277}, "notes_on_the_results": {"notes": ["The cell didn't keep the structure that is given, since its atoms moved up to 1.3 Å from their sites, so its values are those of a distorted form.", "The valence top has only 15% of its weight at Γ and the conduction bottom has only 11% of its weight at K. So the gap is neither direct nor indirect, and may be that of an impurity level within Si3N4's gap.", "The gap with spin–orbit coupling is HSE06's, less the 0.02 eV that the coupling takes from r²SCAN's gap in this cell.", "The bowing has no value, since the end members' structures differ too much. Taken as they stand, the gaps would give 33.54 eV.", "That figure is of the gap from Γ to K, which is 6.40 eV in Si3N4 and 3.25 in N4Te3.", "In the form that it relaxes to, N4Te3 has a gap of 1.10 eV.", "N4Te3 keeps this space group, but differs much from Si3N4 in its atoms' places or its cell's shape, and the mixing energy and Vegard's law are taken from that form.", "By a learned potential, N4Te3 would distort in this structure and gain 124 meV per atom. Its energy and volume leave that out, while the alloy's cell was free to distort, so the mixing energy may be too low, and the departure from Vegard's law may be the distortion's.", "Among measured and predicted phases the hull is of Si3N4 (P6_3/m), solid N2 (Pa-3) and Te, and lies 145 meV per atom below those end members.", "The structure is the supercell's average, in Si3N4's symmetry, and the atoms lie up to 1.31 Å from its sites. A learned potential took the relaxation's first steps, and DFT finished it."]}, "run_times": {"this_property": ["r²SCAN single point, 2 runs (14 atoms): 7 s (72 k-points, spin-polarised) and 8 s (325 k-points) on 4 vCPUs (Intel Xeon).", "r²SCAN relaxation (14 atoms, 72 k-points, 4 steps): 6 s on 4 vCPUs (Intel Xeon).", "r²SCAN single point with band energies, 2 runs (14 atoms, 72 k-points): 5 s (bands at 9 k-points) and 15 s (bands at 65 k-points) on 4 vCPUs (Intel Xeon).", "The learned potential PET-MAD, first guess at the structure, which DFT may not use (14 atoms): 12 s on 4 vCPUs (AMD EPYC).", "r²SCAN single point, 5 runs (14 atoms): from 9 s (45 k-points, spin-polarised) to 17 s (72 k-points) on 4 vCPUs, summing to 64 s.", "r²SCAN relaxation, 3 runs: from 6 s (14 atoms, 112 k-points, 8 steps) to 1.7 min (126 atoms, 2×2×2 k-mesh, 10 steps) on 16 vCPUs (AMD EPYC), summing to 2.0 min.", "r²SCAN relaxation (14 atoms, 45 k-points, 2 steps): 6 s on 4 vCPUs (AMD EPYC).", "r²SCAN single point with band energies, 5 runs (14 atoms): from 7 s (9 k-points, bands at 7 k-points) to 18 s (45 k-points, bands at 55 k-points) on 4 vCPUs, summing to 52 s.", "r²SCAN single point with band energies (126 atoms, 1 k-point, bands at 13 k-points): 47 s on 16 vCPUs (AMD EPYC).", "The learned potential PET-MAD, relaxations of the shaken end members, with the choice of their supercell (126 atoms): 2.5 min on 4 vCPUs (AMD EPYC).", "HSE06 single point with band energies, 4 runs (14 atoms, bands at 7 k-points): from 13 s (63 k-points) to 35 s (96 k-points) on 16 vCPUs (AMD EPYC), summing to 98 s.", "icet and the learned potential PET-MAD, search for a special quasirandom structure, and its relaxation to start DFT from (126 atoms): 2.9 min on 4 vCPUs (AMD EPYC).", "r²SCAN+SOC single point with band energies, 2 runs (14 atoms, 9 k-points, bands at 7 k-points): 13 to 23 s each on 4 vCPUs (Intel Xeon).", "r²SCAN+SOC single point with band energies (126 atoms, 1 k-point, bands at 2 k-points): 72 s on 16 vCPUs (AMD EPYC).", "HSE06 single point with unfolded bands (126 atoms, 1 k-point, bands at 6 k-points): 23 min on 16 vCPUs (AMD EPYC).", "Together these used 8.3 vCPU-hours.", "Its runs, timed or not, include those on its pure end members."]}}